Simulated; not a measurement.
{"step": "Si3H8* → SiH3SiHSiH3* + H*", "covered_by": "Si*, 12 in the cell, or 8.8 a nm²", "face": "C54-TiSi₂(111)", "about": "Part of a network of reactions for the thermal atomic layer deposition of TiSi2 on itself. The slab was cut from the crystal at rev-vdW-DF2's lattice (a = 4.805, b = 8.267, c = 8.541 Å), and is 6.9 Å thick, with its lowest 42% of atoms held and Si outermost. In rev-vdW-DF2 it had the lowest surface energy of 26 endings of 9 low-index faces that aren't polar, each in its smallest cell, at chemical potentials midway between those of the film's equilibria with its two neighbouring solids. In rev-vdW-DF2's tests of this slab with Cl, CO and an adatom, a finer k-mesh than the energies' moved an energy of adsorption by up to 0.01 eV (1.1%), a wider cell (where the site was the same) by 0.006 eV (0.5%), and more held layers by 0.04 eV (3.5%), where the percentages are of those energies' mean size. The film is taken to be this form of the crystal, though it may grow in another, or be amorphous.", "method": "Plane-wave PAW DFT in our DFT code. rev-vdW-DF2 made the structures and vibrations, from starts that learned potentials proposed, and r²SCAN+rVV10, optB88-vdW and RPBE are single points on those structures. optB88-vdW is close kin to rev-vdW-DF2, so their agreement shows little. RPBE has no dispersion, so it binds large fragments too weakly, to the slab and to each other. A star marks what is adsorbed. Energies are electronic, with no zero-point energy unless they say so. PET-MAD ran with D3 dispersion. The slab is Ti24Si48, with its lowest 30 atoms held, in a cell of 1.36 nm² by 27.5 Å, with a dipole correction. Its k-mesh is 2×2 shifted for structures and 3×3 for energies, which are extrapolated from a Gaussian smearing of 0.2 eV. Each energy had a search for lower electronic states. rev-vdW-DF2's also tested for a magnet, and the other methods have spin only where it found one. In a bond or a structure the slab's atoms are marked (s) and the layer's (l), and z is from the slab's highest atom under the layer alone. Atoms count as bonded within 1.22 times the sum of their covalent radii plus 0.1 Å, and hollows of different stacking aren't told apart. Wavenumbers are with the slab held still, so by the reduced mass the stretch of a bond to one of its atoms is too low, by up to about half where that atom is much the lighter. The layer is held still too, so the stretch of a heavy atom's bond to one of its light atoms can be several times too low. The layer serves as the surface. Its atoms stay near their places in the lowest arrangement found in which all touch the slab, and none of the slab's moves by over about 1.8 Å. Each energy is taken against that layer alone. Whatever the equation names is added to the whole layer. Whether such a layer would form, or last at a process's temperature, isn't tested here. Each reactant and product is at its lowest found, in a cell of its own with the whole layer. But Si3H8* was sought by landing the free molecule, so a lower form may lie behind a barrier. A path may pass through such a form, and the values still count from the given one.", "the_layer_alone_in_rev-vdW-DF2": {"copies_by_their_bonds": {"Si to 4 Si and 2 Ti": 6, "Si to 2 Si and 1 Ti": 6}, "contacts_of_bonding_length_between_copies": {"Si–Si": 12}, "it_rebuilds_the_face": "It moves atoms of the slab by up to about 1.2 Å."}, "search": "The learned potential PET-MAD began 18 scans and 40 guesses with the bonds half made, and refined the lowest. DFT tried 3 of its lowest paths, and a lower one may exist. Moves between sites are taken to be faster than the step.", "known_errors": ["Against 15 barriers of small molecules on Ru, Rh, Ir and NiAl, derived from measurements (three are those of functionals that match molecular beams, one of them RPBE), the mean absolute error was 0.41 eV (46% of the mean size) in rev-vdW-DF2, 0.50 (55%) in r²SCAN+rVV10, 0.35 (39%) in optB88-vdW and 0.16 (18%) in RPBE. On average rev-vdW-DF2 put the 7 from the gas 0.56 eV (77%) too low, the 5 splittings on the surface 0.29 eV (31%) too low and the 3 recombinations 0.28 eV (22%) too high. In rev-vdW-DF2, 29 differences between them of over 0.2 eV (0.87 on average) were 58% off, and 86% had the right sign. So rev-vdW-DF2 missed our pass mark (0.2 eV and 25%, with differences under 50% off and 85% right in sign). RPBE met it. Trends between faces are barely tested. No measured case had a halogen, a precursor or a large ligand, or was on Mo or a silicide.", "That check is of clean faces. Among spectators only two values were checked, water's binding among O on Ru and CO's barrier to burning among O on Rh (with 0.44 of a layer, against the measured 0.5), and the mean absolute error was 0.18 eV (20% of the mean size) in rev-vdW-DF2, 0.33 (37%) in r²SCAN+rVV10, 0.18 (21%) in optB88-vdW and 0.27 (30%) in RPBE. These are too few for a pass.", "A lower arrangement may exist. A fragment that is no step's reactant has seldom had such a start.", "Of 161 random states and tops on covered faces, a search twice as long from another seed found one lower by over 0.1 eV for 29 (18%), by 1.12 eV at most, and only a higher one for 25. It found one for 1 of the 2 that had none.", "In 14 random cases with no spin in the narrower cells, VASP's r²SCAN+rVV10 gave the saddles' heights over their two ends within 0.008 eV of this program's on average (1.0% of their mean size), and 0.04 eV at worst."], "outcome": "The top is a saddle that was converged on DFT's forces, with a negative curvature along its mode. DFT relaxations from its two sides gave the structures before and after it. Those could stop at 0.05 eV/Å, so either may be a shelf and no true minimum.", "top_above_the_reactants_eV": {"covered": {"rev-vdW-DF2": 0.8, "r²SCAN+rVV10": 0.81, "optB88-vdW": 0.88, "RPBE": 0.9, "range": "0.10 eV, 12% of their mean size (0.08 eV without RPBE)"}, "clean": {"rev-vdW-DF2": 0.07, "r²SCAN+rVV10": 0.06, "optB88-vdW": 0.0, "RPBE": -0.18}}, "top_above_the_free_molecule_eV": {"covered": {"rev-vdW-DF2": 0.29, "r²SCAN+rVV10": 0.34, "optB88-vdW": 0.25, "RPBE": 1.24, "range": "0.99 eV, 187% of their mean size (0.09 eV without RPBE)", "signs": "agree"}, "clean": {"rev-vdW-DF2": -0.74, "r²SCAN+rVV10": -0.76, "optB88-vdW": -0.71, "RPBE": 0.25}}, "top_above_the_products_eV": {"covered": {"rev-vdW-DF2": 1.51, "r²SCAN+rVV10": 1.7, "optB88-vdW": 1.5, "RPBE": 1.53, "range": "0.20 eV, 13% of their mean size (0.20 eV without RPBE)"}, "clean": {"rev-vdW-DF2": 0.42, "r²SCAN+rVV10": 0.4, "optB88-vdW": 0.43, "RPBE": 0.32}}, "reaction_energy_eV": {"covered": {"rev-vdW-DF2": -0.71, "r²SCAN+rVV10": -0.89, "optB88-vdW": -0.62, "RPBE": -0.64, "range": "0.27 eV, 38% of their mean size (0.27 eV without RPBE)", "signs": "agree"}, "clean": {"rev-vdW-DF2": -0.36, "r²SCAN+rVV10": -0.34, "optB88-vdW": -0.44, "RPBE": -0.49}}, "rise_of_the_top_from_the_clean_face_eV": {"rev-vdW-DF2": 1.02, "r²SCAN+rVV10": 1.1, "optB88-vdW": 0.96, "RPBE": 0.99, "range": "0.14 eV, 14% of their mean size (0.14 eV without RPBE)", "signs": "agree"}, "rates": {"about": "By transition-state theory, at kT/h over the highest in free energy of the top and the two sides, with no tunnelling, diffusion or count of equivalent paths. Where two fragments meet, a constant is per site, and is to be multiplied by both coverages. The adsorbate's atoms vibrate harmonically on a rigid slab, with imaginary modes and those under 50 cm⁻¹ raised to that, which understates the entropy of what is loosely bound. They leave out the layer's own vibrations and the entropy of its arrangements.", "°C": [200, 300, 400], "forward": {"rev-vdW-DF2_zero_point_change_to_the_top_eV": -0.08, "rev-vdW-DF2_prefactor_over_the_top_at_300_°C_per_s": "9.0e+11", "log10_rate_constant_per_s": {"rev-vdW-DF2": [4.3, 5.6, 6.6], "r²SCAN+rVV10": [4.2, 5.5, 6.5], "optB88-vdW": [3.5, 5.0, 6.1], "RPBE": [3.3, 4.8, 5.9], "range": [1.0, 0.8, 0.7], "range_without_RPBE": [0.8, 0.6, 0.5]}}, "backward": {"rev-vdW-DF2_zero_point_change_to_the_top_eV": -0.07, "rev-vdW-DF2_prefactor_over_the_top_at_300_°C_per_s": "3.2e+12", "log10_rate_constant_per_s": {"rev-vdW-DF2": [-2.8, -0.1, 1.8], "r²SCAN+rVV10": [-4.8, -1.8, 0.4], "optB88-vdW": [-2.7, 0.0, 1.8], "RPBE": [-3.1, -0.3, 1.6], "range": [2.1, 1.8, 1.4], "range_without_RPBE": [2.1, 1.8, 1.4]}}, "from_the_gas": {"about": "Of an ideal gas that is trapped at every collision, and then either leaves or takes this step, on 15 sites a nm².", "collisions_per_site_and_s_at_10_Pa": [8400.0, 7600.0, 7000.0], "log10_chance_per_collision": {"rev-vdW-DF2": [-7.4, -6.8, -6.3], "r²SCAN+rVV10": [-7.9, -7.2, -6.7], "optB88-vdW": [-7.0, -6.5, -6.1], "RPBE": [-17.5, -15.1, -13.4], "range": [10.5, 8.6, 7.3], "range_without_RPBE": [0.9, 0.7, 0.6]}}}, "in_rev-vdW-DF2": {"apart": {"Si3H8*": "no bond to the slab", "H*": "H to 1 Si", "SiH3SiHSiH3*": "Si to 1 Si"}, "along_the_path": {"before": {"eV_against_the_top_on_the_structures_mesh": -0.8, "parting_Si5–H6_Å": 1.5, "bonded": "no bond to the slab"}, "top": {"eV_against_the_top_on_the_structures_mesh": 0.0, "parting_Si5–H6_Å": 1.66, "bonded": "Si to 1 Si; H to 1 Si"}, "after": {"eV_against_the_top_on_the_structures_mesh": -1.06, "parting_Si5–H6_Å": 3.16, "bonded": "Si to 1 Si; H to 1 Si"}}, "at_the_top": {"bonds_to_the_slab_Å": {"Si5–Si(l)": [2.8], "H6–Si(l)": [1.76]}, "own_bonds_Å": {"Si1–H2": 1.5, "Si1–H3": 1.5, "Si1–H4": 1.49, "Si1–Si5": 2.35, "Si5–H6": 1.66, "Si5–H7": 1.5, "Si5–Si8": 2.39, "Si8–H9": 1.5, "Si8–H10": 1.5, "Si8–H11": 1.5}, "bader_charge_e": -0.13, "bader_charges_e": {"Si1": 2.01, "Si5": 0.98, "Si8": 1.93}, "work_function_eV": {"the_layer_alone": 5.03, "with_it": 4.78}, "wavenumbers_cm-1": "163i 40 42 60 89 96 124 158 176 348 383 411 416 468 501 542 645 676 711 813 832 891 902 904 907 1022 2117 2125 2128 2139 2144 2148 2154", "structure_Å": "Si1 0.00 0.00 3.91; H2 -1.01 0.52 2.95; H3 -0.41 0.40 5.30; H4 0.07 -1.49 3.81; Si5 2.07 0.98 3.38; H6 2.60 1.63 1.94; H7 3.23 0.28 4.01; Si8 1.94 3.24 4.16; H9 2.98 3.49 5.20; H10 0.59 3.50 4.75; H11 2.15 4.18 3.02; Si(l) 1.99 -0.65 1.10; Si(l) 3.12 2.05 0.32"}}, "notes": ["Si3H8* is bound differently on the clean face (Si to 1 Si and 1 Ti; H to 1 Si and 1 Ti; H to 1 Ti), so the two faces' values are of unlike states.", "Si3H8* is taken as it lands from the gas, with no full bond from its Si to the slab. A form with one may be much lower, and may be the one in which it lands on another face.", "On the clean face, the Si–H distance is already 1.94 Å in the minimum before the saddle, which is past what counts as a bond.", "The two faces' tops are bound in unlike ways, so their difference includes a change of path.", "Where a top lies below the reactants or the products, the barrier is only the rise to the higher of those.", "In RPBE the reactant lies above the free molecule at this structure, so barriers and rates from that state mean little there."], "doubts": ["Some of these results are doubtful; see the notes after them."], "notes_on_the_results": {"doubts": ["In rev-vdW-DF2 2 of 5 starts of Si3H8* on the clean face didn't stay as they were. The lowest of those became SiH3SiHSiH3* + H*, 0.03 eV above the given state, which may be short-lived.", "On PET-MAD 20 of 112 starts of Si3H8* on the clean face broke up, so it may split as it lands. Its state is only the lowest that stayed whole."]}, "run_times": ["a search for a fragment's layers with the learned potential PET-MAD (102 atoms): 2,171 s on 16 vCPUs (AMD EPYC).", "anneals by molecular dynamics, and relaxations with a learned potential, and not DFT (84 atoms): 143 s on one shared H100.", "relaxations with a learned potential, and not DFT (84 atoms): 1 s on one shared H100.", "rev-vdW-DF2 relaxation of a slab in our DFT code, 3 runs (84 atoms): 62 to 79 s each on 16 vCPUs (AMD EPYC).", "rev-vdW-DF2 single point on a slab in our DFT code, with a search for lower electronic states, 4 runs (84 to 95 atoms): 19 to 460 s each on 16 vCPUs (AMD EPYC, Intel Xeon).", "a search for a fragment's poses with the learned potential PET-MAD (95 atoms): 674 s on 16 vCPUs (AMD EPYC).", "a search for a step's saddles with the learned potential PET-MAD (95 atoms): 1,186 s on 16 vCPUs (Intel Xeon).", "rev-vdW-DF2 search for a saddle and its ends in our DFT code, with the learned potential PET-MAD choosing the steps (95 atoms): 1,362 s on 16 vCPUs (Intel Xeon).", "r²SCAN+rVV10 single point on a slab in our DFT code, with a search for lower electronic states, 2 runs (84 to 95 atoms): 252 to 295 s each on 16 vCPUs (Intel Xeon).", "optB88-vdW single point on a slab in our DFT code, with a search for lower electronic states, 2 runs (84 to 95 atoms): 48 to 67 s each on 16 vCPUs (AMD EPYC).", "RPBE single point on a slab in our DFT code, with a search for lower electronic states, 2 runs (84 to 95 atoms): 31 to 47 s each on 16 vCPUs (AMD EPYC, Intel Xeon).", "rev-vdW-DF2 force constants of an adsorbate by finite differences in our DFT code, 2 runs (95 atoms): 666 to 877 s each on 16 vCPUs (Intel Xeon)."]}